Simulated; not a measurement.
{"formula": "YRhIr", "space_group": "Imma", "property": "Mössbauer parameters", "of": {"nucleus": "193Ir"}, "method": {"name": "r²SCAN", "program": "dft", "known_error": "These runs use's own PAW data, which differ from the ground state's."}, "notes": ["Spin–orbit coupling is left out, which can move the gradients at and beside Ir. In our tests it moved some heavy elements' by next to nothing, and Bi's in Bi₂Se₃ by over half."], "values": {"sites": {"Ir": {"isomer_shift_mm_per_s": 1.3, "quadrupole_splitting_mm_per_s": -2.91, "Vzz_1e21_V_per_m2": -18.8, "asymmetry": 0.17, "Vzz_axis": "at 30° to its shortest bond (to Ir)"}}}, "structure": {"cell": {"a": 5.313, "b": 5.303, "c": 7.538}, "sites": [["Y", "4e", 0, 0.25, 0.6239], ["Rh", "4a", 0, 0, 0], ["Ir", "4c", 0.25, 0.25, 0.25]], "relaxed_in": "r²SCAN", "starting_structure": "a calculated one from the Alexandria database"}, "ground_state": {"method": "r²SCAN", "program": "dft", "energy_above_hull_meV_per_atom": 0, "magnetic_order": "none"}, "notes_on_the_results": {"notes": ["The parameters are for atoms at rest. Velocities are for the γ ray of 73 keV. The splitting has the sign of eQVzz, for the ground level's tabulated quadrupole moment Q of +751 mb (Stone, IAEA, INDC(NDS)-0833, 2021).", "By Löwdin's projections in the DFT code, Ir's d orbitals hold 8.00 electrons, and dxy + dx²−y² − (dxz + dyz)/2 − dz² is +0.24, with z along the axis of Vzz. These counts move charge from anions to cations, so they compare only between sites with like neighbours, and to about 0.03 electron. A positive imbalance makes Vzz more positive, but uneven p orbitals, which aren't counted, often outweigh it.", "The isomer shift is against Ir metal, from the density at the nucleus by a straight line that is fitted to the measured shifts of 7 sites. So few sites make the known error itself unsure, and five of them are complex ions, which we calculated in salts of our own choice."]}, "run_times": {"this_property": ["r²SCAN single point with electric field gradients (6 atoms, 3,840 k-points): 80 s on 4 vCPUs (Intel Xeon).", "r²SCAN single point with electric field gradients on a coarser k-mesh as a check (6 atoms, 12×12×12 k-mesh): 27 s on 4 vCPUs (Intel Xeon).", "r²SCAN single point (6 atoms, 800 k-points): 19 s on 4 vCPUs (AMD EPYC).", "Together these used 8.4 vCPU-minutes."]}}